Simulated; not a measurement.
{"formula": "Mg6CrN5", "space_group": "P6_3/mcm", "property": "phonon spectrum", "method": {"name": "harmonic phonons by finite displacements in r²SCAN", "program": "Our DFT code for the forces and phonopy 4.13 for the interpolation, with our own scripts for the force constants and sums", "known_error": "In our tests of r²SCAN, 11 of 136 crystals with a measured structure had an imaginary mode, and in 7 crystals whose lowest mode was at 20i to 73i cm⁻¹, VASP's lay within 9 cm⁻¹ of it."}, "notes": ["The force constants are from frozen waves at 6 distinct wavevectors, on a superlattice that is at least 11 Å across.", "Its magnetic state has less symmetry than its space group, as has any distortion that comes with it, which can split modes, and where it makes two kinds of one named point, the softer is listed.", "The LO–TO splitting is from Born charges and ε∞ found by perturbation theory in our DFT code with PBEsol+U, on the crystal as relaxed in PBEsol+U, with a U of 2.8 eV on Cr, so the longitudinal modes and the highest frequency are less sure than the rest.", "The optical frequencies at Γ are without the shift of the longitudinal modes.", "The zone's boundary is listed only where a wave doubles the cell.", "The dispersion's lines are in the reciprocal axes of the conventional cell, and run from Γ up to the wave that doubles the primitive cell. A point with * is interpolated, which is least sure for the lowest branches, and can make a real mode imaginary. At ζ = 0 the longitudinal modes have their shift for that direction. A mode with * that lies below the lowest calculated one may be the interpolation's own error. The moments make some equivalent directions unlike. Each line is only one of those, and its indices don't say which.", "A negative frequency is an imaginary one.", "The remaining notes are on the crystal's structure and ground state.", "r²SCAN can choose the wrong magnetic order, or give one to a crystal that really has none."], "caution": "Some of these results are doubtful; see the notes after them.", "structure": {"cell": {"a": 5.609, "c": 10.882}, "sites": [["Mg", "12k", 0.4082, 0, 0.1155], ["Cr", "2a", 0, 0, 0.25], ["N", "4d", "1/3", "2/3", 0], ["N", "6g", 0.6886, 0, 0.25]], "relaxed_in": "r²SCAN", "starting_structure": "a guess, made by putting other elements into a known structure and scaling its cell"}, "values": {"has_imaginary_modes": true, "most_imaginary_frequency_cm-1": -87, "most_imaginary_at": "M", "highest_frequency_cm-1": 936, "optical_frequencies_at_gamma_cm-1": [-57, -47, 79, 109, 126, 137, 145, 150, 158, 175, 179, 184, 192, 201, 204, 214, 215, 226, 227, 233, 252, 267, 270, 274, 279, 289, 306, 313, 315, 317, 321, 329, 334, 334, 342, 344, 351, 355, 360, 360, 364, 380, 391, 404, 407, 414, 427, 430, 470, 471, 487, 497, 500, 503, 505, 529, 533, 549, 557, 557, 560, 572, 660, 730, 731, 794, 794, 902, 905], "highest_longitudinal_frequency_at_gamma_cm-1": 936, "frequencies_at_zone_boundary_cm-1": {"M": [-87, 53, 86, 95, 109, 109, 131, 152, 155, 173, 178, 184, 190, 202, 212, 216, 216, 226, 234, 235, 248, 256, 259, 264, 271, 276, 276, 283, 290, 292, 310, 311, 312, 315, 317, 321, 324, 331, 333, 338, 346, 351, 360, 362, 372, 374, 374, 384, 405, 409, 422, 427, 445, 464, 488, 490, 524, 540, 550, 551, 551, 557, 567, 572, 574, 593, 785, 797, 835, 838, 913, 914], "A": [-44, -44, -34, -34, 83, 83, 130, 130, 135, 135, 166, 166, 173, 173, 186, 186, 191, 191, 192, 192, 242, 242, 248, 248, 253, 253, 302, 302, 303, 303, 304, 304, 316, 316, 326, 326, 347, 347, 355, 355, 364, 364, 374, 374, 383, 383, 404, 404, 420, 420, 456, 456, 476, 476, 498, 498, 504, 504, 531, 531, 553, 553, 558, 558, 653, 653, 730, 730, 794, 794, 903, 903], "L": [-43, -43, 76, 76, 138, 138, 140, 140, 167, 167, 183, 183, 195, 195, 205, 205, 230, 230, 239, 239, 243, 243, 261, 261, 264, 264, 283, 283, 289, 289, 300, 300, 307, 307, 324, 324, 325, 325, 354, 354, 358, 358, 360, 360, 374, 374, 381, 381, 429, 429, 429, 429, 441, 441, 484, 484, 527, 527, 550, 550, 560, 560, 566, 566, 588, 588, 809, 809, 828, 828, 916, 916]}, "dispersion_cm-1": {"(ζ, 0, 0)": {"ζ = 0": [-57, -47, 0, 0, 0, 79, 126, 135, 137, 145, 150, 158, 175, 184, 192, 201, 204, 214, 215, 226, 227, 233, 252, 253, 267, 270, 274, 279, 289, 306, 313, 315, 321, 329, 334, 334, 335, 342, 344, 351, 355, 360, 360, 364, 380, 392, 404, 407, 414, 427, 430, 470, 471, 487, 497, 500, 503, 529, 533, 549, 557, 557, 560, 568, 572, 660, 731, 794, 795, 827, 902, 905], "ζ = 1/4*": [-61, 54, 68, 93, 99, 110, 116, 137, 137, 157, 161, 180, 181, 182, 201, 203, 205, 208, 231, 239, 242, 243, 251, 263, 272, 273, 277, 282, 300, 301, 302, 307, 310, 312, 324, 328, 328, 334, 336, 347, 362, 364, 364, 365, 370, 380, 383, 409, 421, 421, 436, 442, 448, 472, 490, 491, 534, 535, 538, 544, 557, 561, 567, 567, 593, 593, 783, 801, 804, 838, 904, 914], "ζ = 1/2": [-83, -50, 53, 89, 120, 143, 157, 163, 168, 172, 175, 182, 183, 188, 193, 222, 225, 235, 235, 243, 255, 256, 259, 260, 262, 270, 279, 282, 291, 294, 295, 308, 310, 312, 314, 314, 317, 331, 333, 347, 357, 363, 364, 366, 368, 374, 376, 390, 411, 423, 433, 436, 450, 451, 484, 485, 524, 538, 542, 552, 559, 562, 566, 566, 569, 606, 806, 809, 812, 847, 911, 922]}, "(ζ, ζ, 0)": {"ζ = 0": [-57, -47, 0, 0, 0, 79, 126, 131, 137, 145, 150, 158, 175, 183, 192, 201, 204, 214, 215, 226, 227, 231, 248, 252, 267, 271, 274, 279, 289, 306, 313, 315, 321, 328, 329, 334, 334, 342, 344, 351, 360, 360, 362, 364, 380, 392, 404, 407, 414, 427, 430, 470, 471, 487, 497, 501, 503, 529, 533, 549, 557, 557, 560, 567, 572, 660, 731, 769, 795, 844, 905, 910], "ζ = 1/3*": [-92, 48, 51, 59, 113, 129, 164, 168, 170, 175, 180, 184, 210, 211, 214, 214, 216, 226, 228, 229, 235, 236, 245, 254, 254, 277, 292, 294, 298, 299, 303, 310, 317, 322, 324, 327, 328, 328, 337, 345, 348, 349, 353, 356, 363, 368, 376, 386, 408, 412, 413, 428, 443, 462, 486, 490, 529, 544, 548, 549, 550, 554, 558, 559, 576, 606, 794, 824, 824, 829, 913, 918], "ζ = 1/2": [-87, 53, 86, 95, 109, 109, 131, 152, 155, 173, 178, 184, 190, 202, 212, 216, 216, 226, 234, 235, 248, 256, 259, 264, 271, 276, 276, 283, 290, 292, 310, 311, 312, 315, 317, 321, 324, 331, 333, 338, 346, 351, 360, 362, 372, 374, 374, 384, 405, 409, 422, 427, 445, 464, 488, 490, 524, 540, 550, 551, 551, 557, 567, 572, 574, 593, 785, 797, 835, 838, 913, 914]}, "(0, 0, ζ)": {"ζ = 0": [-57, -47, 0, 0, 0, 79, 109, 126, 137, 145, 151, 158, 175, 179, 184, 192, 201, 204, 214, 215, 226, 227, 233, 252, 267, 270, 279, 289, 302, 306, 313, 315, 317, 321, 334, 334, 334, 344, 346, 351, 355, 360, 364, 380, 391, 395, 404, 407, 414, 427, 430, 470, 471, 487, 497, 500, 503, 505, 529, 533, 549, 557, 557, 560, 640, 660, 730, 731, 794, 795, 902, 905], "ζ = 1/4*": [-54, -44, -25, -18, 68, 79, 95, 127, 140, 152, 158, 166, 172, 181, 184, 187, 189, 199, 200, 206, 232, 234, 239, 251, 262, 264, 287, 297, 301, 303, 313, 314, 314, 321, 323, 330, 345, 346, 352, 354, 357, 363, 365, 378, 392, 392, 395, 411, 412, 426, 441, 466, 472, 483, 498, 499, 504, 505, 530, 533, 550, 556, 557, 559, 644, 658, 730, 730, 794, 795, 902, 904], "ζ = 1/2": [-44, -44, -34, -34, 83, 83, 130, 130, 135, 135, 166, 166, 173, 173, 186, 186, 191, 191, 192, 192, 242, 242, 248, 248, 253, 253, 302, 302, 303, 303, 304, 304, 316, 316, 326, 326, 347, 347, 355, 355, 364, 364, 374, 374, 383, 383, 404, 404, 420, 420, 456, 456, 476, 476, 498, 498, 504, 504, 531, 531, 553, 553, 558, 558, 653, 653, 730, 730, 794, 794, 903, 903]}}, "density_of_states": {"bin_width_cm-1": 50, "percent_of_modes": [1, 3, 5, 9, 11, 10, 14, 11, 7, 4, 5, 8, 1, 0, 0, 2, 3, 0, 3], "percent_imaginary": 1.7}, "mean_frequency_cm-1": null, "zero_point_energy_meV_per_atom": null, "vibrational_entropy_J_per_K_mol_atoms": null, "isochoric_heat_capacity_J_per_K_mol_atoms": null}, "ground_state": {"method": "r²SCAN", "program": "our DFT code", "energy_above_hull_meV_per_atom": 127, "magnetic_order": "antiferromagnetic"}, "notes_on_the_results": {"notes": ["There are imaginary modes at 5 of the 6 wavevectors that were calculated. The lowest calculated mode is 87i cm⁻¹ at M. It has 61% of its kinetic energy on Mg and 39% on N. N moves furthest. So the crystal would distort at 0 K, unless zero-point motion prevents it. Heat can make such a structure stable, which harmonic phonons can't show.", "The sums over the modes don't count as values, since they need every mode to be real. With every imaginary mode, which is 1.7% of all, taken as a real one of the same size, the sums over the zone give a mean frequency of 364 cm⁻¹, a zero-point energy of 67.6 meV per atom, and at 298 K an entropy of 18.8 and a heat capacity of 19.0 J/(K·mol of atoms). The lowest gap in the spectrum runs from 660 to 730 cm⁻¹.", "The forces are those of its calculated antiferromagnetic order at 0 K.", "The remaining notes are on the crystal's structure and ground state.", "A distortion to a lower symmetry shifts atoms by up to 0.07 Å, which is averaged out in the structure that is given.", "Without a U, the gap in r²SCAN of a compound with moments on an open d shell can be several times too narrow."]}, "run_times": {"this_property": ["Our DFT code, r²SCAN single point, 92 runs (spin-polarised): from 28 s (24 atoms, 128 k-points) to 6.6 min (48 atoms, 64 k-points) on 16 vCPUs, summing to 4.0 h.", "Our DFT code, PBEsol+U single point, 4 runs (24 atoms, spin-polarised): from 11 s (16 k-points, light settings) to 30 s (32 k-points) on 4 vCPUs (Intel Xeon), summing to 76 s.", "Our DFT code, PBEsol+U search for the lowest filling of the orbitals, 2 runs (24 atoms, 12 k-points, spin-polarised, light settings): 20 s to 2.2 min each on 4 vCPUs (Intel Xeon).", "Our DFT code, PBEsol+U relaxation, 2 runs (24 atoms, spin-polarised): 15 s (144 k-points, 2 steps) and 21 s (32 k-points, 8 steps) on 16 vCPUs (AMD EPYC).", "Our DFT code, PBEsol+U single point with band energies, 2 runs (24 atoms, 144 k-points, spin-polarised): 20 s (bands at 9 k-points) and 28 s (bands at 57 k-points) on 16 vCPUs (AMD EPYC).", "Our DFT code, PBEsol+U DFPT permittivity and Born charges with their ground state (24 atoms, 108 k-points, further k-points of its own for the field's response, spin-polarised): 2.8 min on 16 vCPUs (Intel Xeon).", "phonopy, phonon spectrum and thermal properties from given force constants (24 atoms): 7 s on 4 vCPUs (AMD EPYC).", "phonopy, phonon density of states from given force constants (24 atoms): 3 s on 4 vCPUs (AMD EPYC).", "phonopy, phonon dispersion from given force constants (24 atoms): 2 s on 4 vCPUs (AMD EPYC).", "Together these used 66 vCPU-hours."]}}